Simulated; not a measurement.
{"formula": "C16H20CoO10", "space_group": "P-1", "property": "refractive index and optical absorption", "method": {"name": "r²SCAN+rVV10 by independent particles, moved to HSE06's gap, without excitons, local fields, phonons or spin–orbit coupling", "program": "dft", "known_error": "We have no test on magnets, and in our tests on 54 other crystals with direct gaps over 1.2 eV, it missed the refractive index measured below the gap by 3% on average."}, "notes": ["The onsets share the error of HSE06's gap. In our tests on 44 magnetic insulators of 3d metals, HSE06 missed the measured gap, mostly an edge of absorption, by 0.7 eV on average, and was usually too wide.", "The remaining notes are on the crystal's structure and ground state.", "Without a U, the gap in r²SCAN+rVV10 of a compound with moments on an open d shell can be several times too narrow.", "r²SCAN+rVV10 can choose the wrong magnetic order, or give one to a crystal that really has none."], "caution": "Some of these results are doubtful; see the notes after them.", "structure": {"cell": {"a": 4.84, "b": 5.475, "c": 15.139, "alpha": 86.7, "beta": 82.87, "gamma": 85.51}, "sites": [["Co", "1a", 0, 0, 0], ["H", "2i", 0.0603, 0.6721, 0.4033], ["H", "2i", 0.0851, 0.3072, 0.3026], ["H", "2i", 0.2561, 0.6297, 0.9418], ["H", "2i", 0.2272, 0.2783, 0.7182], ["H", "2i", 0.2418, 0.292, 0.8742], ["H", "2i", 0.2833, 0.6296, 0.5026], ["H", "2i", 0.3471, 0.4584, 0.2311], ["H", "2i", 0.442, 0.7095, 1.0144], ["H", "2i", 0.4682, 0.064, 0.8813], ["H", "2i", 0.4342, 0.4199, 0.3764], ["C", "2i", 0.0766, 0.1626, 0.6009], ["C", "2i", 0.0858, 0.9844, 0.5373], ["C", "2i", 0.0789, 0.2635, 0.1636], ["C", "2i", 0.2395, 0.1369, 0.6702], ["C", "2i", 0.2356, 0.29, 0.2428], ["C", "2i", 0.2672, 0.7761, 0.5484], ["C", "2i", 0.4208, 0.9282, 0.6788], ["C", "2i", 0.4322, 0.7465, 0.6176], ["O", "2i", 0.1375, 0.5972, 0.8412], ["O", "2i", 0.1791, 0.1054, 0.1084], ["O", "2i", 0.2536, 0.6776, 0.0039], ["O", "2i", 0.316, 0.1632, 0.9141], ["O", "2i", 0.4258, 0.0822, 0.2517]], "relaxed_in": "r²SCAN+rVV10", "starting_structure": "a measured one from the Crystallography Open Database"}, "values": {"refractive_index_at_long_wavelengths": 1.71, "electronic_permittivity": 2.92, "refractive_index_at_589_nm": 1.74, "refractive_index_at_589_nm_by_polarisation": {"at 48° from a": 1.5, "at 34° from b": 1.78, "at 39° from c": 1.91}, "birefringence_at_long_wavelengths": 0.378, "birefringence_at_589_nm": 0.418, "abbe_number": 32, "onset_of_direct_absorption_at_1_per_μm_eV": 5.08, "onset_above_band_gap_eV": 1.5, "onset_of_direct_absorption_at_10_per_μm_eV": 5.12, "direct_absorption_at_589_nm_per_μm": 0, "efficiency_of_an_ideal_solar_cell_0.5_μm_thick_by_direct_absorption_percent": 0.0}, "ground_state": {"method": "r²SCAN+rVV10", "program": "dft", "energy_above_hull_meV_per_atom": 157, "magnetic_order": "ferromagnetic", "kind_of_order_is_decided_in_this_method": false}, "notes_on_the_results": {"notes": ["Every transition is moved up by 1.98 eV, which makes the least direct gap 3.80 eV, as in HSE06. The band gap in HSE06 is 3.58 eV, and without a phonon or the flip of a spin nothing is absorbed between the two.", "The transition across r²SCAN+rVV10's least direct gap, at Γ, is forbidden or nearly so: its Kane energy 2|p|²/m is under 0.01 eV. The first transition at that point whose mean Kane energy is 1 eV or more lies 1.98 eV higher.", "Direct absorption that is under 1 per μm, but can still matter in a thick piece, begins at the least direct gap of 3.80 eV.", "Some polarisation reaches 1 per μm at 5.07 eV, and at 6.10 eV all of them do, a spread of 1.03 eV. The first polarisation lies at 41° from a and the last at 22° from a, 58° apart.", "Up to 11 eV, the mean ε₂, smoothed, has 5 peaks, of which the lowest in energy and the most prominent are 3.7 at 5.4 eV, 2.7 at 6.9 eV, 1.2 at 7.9 eV and 2.4 at 9.0 eV.", "The shift exceeds the gap that it corrects, so the strength of the absorption near the edge is uncertain. Where that absorption is strong, the index is uncertain too, even at long wavelengths. In a magnet one shift for all transitions is crude, and those within an ion's own shell, which colour many such crystals, are missing. Local fields would lower the index and the absorption most for light polarised perpendicular to its chains.", "The remaining notes are on the crystal's structure and ground state.", "Its volume ends 6% smaller than in the measured structure from which it began. The calculation leaves out thermal and zero-point expansion.", "The magnetic order is undecided, since the lowest states are too close to rank with confidence.", "The gap depends on the order: in r²SCAN+rVV10 and on the same k-points, another state, with opposed spins and no net moment, has a gap that is 0.06 eV wider."]}, "run_times": {"this_property": ["HSE06 single point with band energies (47 atoms, 24 k-points, bands at 4 k-points, spin-polarised): 2.0 min on 16 vCPUs (AMD EPYC).", "r²SCAN+rVV10 single point with independent-particle optics, 2 runs (47 atoms, 120 k-points, spin-polarised): 3.2 min (1 k-point for the optics, 64 empty bands) and 26 min (109 empty bands) on 16 vCPUs (AMD EPYC).", "Together these used 8.4 vCPU-hours."]}}